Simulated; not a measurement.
{"formula": "V3As2", "space_group": "P4/m", "property": "vacancy", "of": {"defect": "As vacancy", "site": ["As", "4j", 0.0875, 0.2546, 0], "charge": 0}, "method": {"name": "r²SCAN supercell, relaxed in a fixed cell", "program": "dft", "known_error": "In 25 pure metals the vacancy's energy was 0.3 eV from the measured one on average and up to 1.1 eV off; no alloy or metallic compound was checked, and of magnetic compounds only two oxides, whose O vacancies were 0.3 and 0.9 eV too high."}, "notes": ["It is in a ferrimagnetic supercell of 60 atoms that repeats every 9.5 Å.", "In the compound the chemical potential of As is at most its element's, and wherever it is lower, the vacancy costs less by as much.", "An element's sites are numbered in the order in which the structure lists them.", "The remaining notes are on the crystal's structure and ground state.", "r²SCAN can give a metal moments that are too large, or that the real one lacks, and can choose the wrong order.", "r²SCAN's large moments on V made several metals' volumes over 5% too large in our tests."], "values": {"formation_energy_with_its_atom_put_in_its_element_eV": 3.64, "the_same_with_no_atom_moved_eV": 3.77, "element_as": "black As (space group Cmce, not its usual form)", "change_of_net_moment_muB": -1.5}, "structure": {"cell": {"a": 9.531, "c": 3.319}, "sites": [["V", "1a", 0, 0, 0], ["V", "1d", 0.5, 0.5, 0.5], ["V", "2e", 0, 0.5, 0], ["V", "4j", 0.3146, 0.3736, 0], ["V", "4k", 0.1022, 0.7893, 0.5], ["As", "4j", 0.0875, 0.2546, 0], ["As", "4k", 0.217, 0.548, 0.5]], "relaxed_in": "r²SCAN", "starting_structure": "a measured one from the Crystallography Open Database"}, "ground_state": {"method": "r²SCAN", "program": "dft", "energy_above_hull_meV_per_atom": 1, "magnetic_order": "ferrimagnetic"}, "notes_on_the_results": {"notes": ["Of the sites that DFT relaxed, the cheapest is As1.", "Relaxing moves the nearest atoms: 7 V by 0.01 to 0.17 Å inwards.", "A learned potential (PET-OMat) gave DFT its first guesses, and found no other low minimum by pushing the atoms around this vacancy. Also relaxed: As2 from a pushed guess, 0.04 eV higher (its largest move is V's 2.05 Å and its shortest new contact is V–V at 2.45 Å); As2 from its first guess, 0.21 eV higher (its largest move is V's 0.11 Å). Part of that comparison is only on the relaxation's coarser k-points."]}, "run_times": {"this_property": ["The learned potential PET-OMat, relaxations of a supercell with a vacancy (59 atoms, 2 defect positions): 27 s on 16 vCPUs (AMD EPYC).", "r²SCAN relaxation in a fixed cell, 4 runs (3×3×3 k-mesh, spin-polarised): from 2.4 min (60 atoms, 4 steps) to 7.1 min (59 atoms, 6 steps) on 16 vCPUs (AMD EPYC), summing to 16 min.", "r²SCAN single point, 6 runs (spin-polarised): from 12 s (20 atoms, 81 k-points) to 9.9 min (59 atoms, 144 k-points) on 16 vCPUs (AMD EPYC), summing to 22 min.", "Together these used 10 vCPU-hours.", "Its runs, timed or not, include those on the perfect crystal, but not any shared ones behind its element's energy."]}}